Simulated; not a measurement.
{"step": "CH2N* → HCN* + H*", "face": "β-Mo₂N(001)", "about": "Part of a network of reactions for the thermal atomic layer deposition of Mo2N on itself. The slab was cut from the crystal at rev-vdW-DF2's lattice (a = 4.244, c = 7.987 Å), and is 10.3 Å thick, with its lowest 67% of atoms held and Mo and N outermost. In rev-vdW-DF2 it had the lowest surface energy of 12 endings with the film's own formula, of 8 low-index faces that aren't polar, each in its smallest cell. In rev-vdW-DF2's tests of this slab with Cl, CO and an adatom, a finer k-mesh than the energies' moved an energy of adsorption by up to 0.03 eV (1.3%), a wider cell (where the site was the same) by 0.01 eV (0.4%), and more held layers by 0.01 eV (0.6%), where the percentages are of those energies' mean size. In rev-vdW-DF2 3.5% of the bulk crystal's phonon modes are imaginary, down to 125i cm⁻¹, so it may distort, though this slab didn't. By that functional's static energies this ending would take up more N wherever the film is stable, so a lone fragment here binds to a face that would probably be partly covered. Vibrations are taken on a rigid slab, so by the reduced mass the stretch of a bond to one of its N, other than H's, can be a quarter or more too low. The film is taken to be this form of the crystal, though it may grow in another, or be amorphous.", "method": "Plane-wave PAW DFT in our DFT code. rev-vdW-DF2 made the structures and vibrations, from starts that learned potentials proposed, and r²SCAN+rVV10, optB88-vdW and RPBE are single points on those structures. optB88-vdW is close kin to rev-vdW-DF2, so their agreement shows little, and RPBE has no dispersion, so it binds large fragments too weakly. A star marks what is adsorbed. Each fragment is alone in its cell on a clean face, where a film that grows is crowded and rough. Energies are electronic, with no zero-point energy unless they say so. The slab is Mo72N36, with its lowest 72 atoms held, in a cell of 1.08 nm² by 25 Å, with a dipole correction. Its k-mesh is 2×2 shifted for structures and 3×3 shifted for energies, which are extrapolated from a Gaussian smearing of 0.2 eV. Each energy had a search for lower electronic states. rev-vdW-DF2's also tested for a magnet, and the other methods have spin only where it found one. Wavenumbers are with the slab held still, so by the reduced mass the stretch of a bond to one of its atoms is too low, by up to about half where that atom is much the lighter. Reactants and products are each at their lowest found, and apart, from runs that aren't among those timed here. Atoms count as bonded within 1.22 times the sum of their covalent radii plus 0.1 Å, and hollows of different stacking aren't told apart.", "search": "The learned potential PET-MAD began 18 scans and 40 guesses with the bonds half made, and refined the lowest, which it also tried at 24 other places. Another learned potential climbed from 32 copies of the lowest tops. DFT tried 2 of the lowest paths, and a lower one may exist. Moves between sites and conformers are taken to be faster than the step. One calculator jumped between all these structures, which is the likely cause of any warning on its trajectory's energy.", "known_errors": ["Against 15 barriers of small molecules on Ru, Rh, Ir and NiAl, derived from measurements (three are those of functionals that match molecular beams, one of them RPBE), the mean absolute error was 0.41 eV (46% of the mean size) in rev-vdW-DF2, 0.50 (55%) in r²SCAN+rVV10, 0.35 (39%) in optB88-vdW and 0.16 (18%) in RPBE. On average rev-vdW-DF2 put the 7 from the gas 0.56 eV (77%) too low, the 5 splittings on the surface 0.29 eV (31%) too low and the 3 recombinations 0.28 eV (22%) too high. In rev-vdW-DF2, 29 differences between them of over 0.2 eV (0.87 on average) were 58% off, and 86% had the right sign. So rev-vdW-DF2 missed our pass mark (0.2 eV and 25%, with differences under 50% off and 85% right in sign). RPBE met it. Trends between faces are barely tested. No measured case had a halogen, a precursor or a large ligand, or was on Mo or a silicide.", "A random 162 steps were searched again on PET-MAD alone, about three times as hard and from another seed. In rev-vdW-DF2 its top was over 0.1 eV lower (about 14% of a typical barrier) in 24, and that much higher in 11. Only 10 of the lower ones were converged saddles that lead to the products, and those were at most 0.5 eV lower.", "As a test of the program alone, VASP made r²SCAN+rVV10 single points on the same structures for 1099 steps of smaller fragments without spin. Its barriers differed from our DFT code's by a mean 0.004 eV (0.6% of their mean size), and by at most 0.03."], "outcome": "The top is a saddle that was converged on DFT's forces, with a negative curvature along its mode. DFT relaxations from its two sides gave the structures before and after it. Those could stop at 0.05 eV/Å, so either may be a shelf and no true minimum.", "top_above_the_reactants_eV": {"rev-vdW-DF2": 0.44, "r²SCAN+rVV10": 0.43, "optB88-vdW": 0.48, "RPBE": 0.53, "range": "0.10 eV, 21% of their mean size (0.05 eV without RPBE)"}, "reaction_energy_eV": {"rev-vdW-DF2": 0.01, "r²SCAN+rVV10": 0.03, "optB88-vdW": 0.1, "RPBE": 0.17, "range": "0.16 eV, of values near zero (0.09 eV without RPBE)", "signs": "too near zero to tell"}, "rates": {"about": "By transition-state theory, at kT/h over the highest in free energy of the top and the two sides, with no tunnelling, diffusion or count of equivalent paths. Where two fragments meet, a constant is per site, and is to be multiplied by both coverages. The adsorbate's atoms vibrate harmonically on a rigid slab, with imaginary modes and those under 50 cm⁻¹ raised to that, which understates the entropy of what is loosely bound.", "°C": [200, 300, 400], "forward": {"rev-vdW-DF2_zero_point_change_to_the_top_eV": -0.16, "rev-vdW-DF2_prefactor_over_the_top_at_300_°C_per_s": "7.3e+12", "log10_rate_constant_per_s": {"rev-vdW-DF2": [9.8, 10.4, 10.8], "r²SCAN+rVV10": [9.9, 10.5, 10.9], "optB88-vdW": [9.3, 10.0, 10.5], "RPBE": [8.9, 9.6, 10.1], "range": [1.0, 0.9, 0.8], "range_without_RPBE": [0.6, 0.5, 0.4]}}, "backward": {"rev-vdW-DF2_zero_point_change_to_the_top_eV": 0.07, "rev-vdW-DF2_prefactor_over_the_top_at_300_°C_per_s": "5.2e+12", "log10_rate_constant_per_s": {"rev-vdW-DF2": [7.5, 8.4, 9.0], "r²SCAN+rVV10": [7.7, 8.6, 9.2], "optB88-vdW": [7.9, 8.7, 9.3], "RPBE": [8.2, 9.0, 9.5], "range": [0.7, 0.6, 0.5], "range_without_RPBE": [0.4, 0.3, 0.3]}}}, "in_rev-vdW-DF2": {"apart": {"CH2N*": "C to 1 Mo; N to 4 Mo", "HCN*": "C to 2 Mo; N to 2 Mo", "H*": "H to 4 Mo"}, "along_the_path": {"before": {"eV_against_the_top_on_the_structures_mesh": -0.41, "parting_C1–H2_Å": 1.14, "bonded": "C to 2 Mo; N to 2 Mo"}, "top": {"eV_against_the_top_on_the_structures_mesh": 0.0, "parting_C1–H2_Å": 1.74, "bonded": "C to 2 Mo; H to 1 Mo; N to 2 Mo"}, "after": {"eV_against_the_top_on_the_structures_mesh": -0.14, "parting_C1–H2_Å": 2.58, "bonded": "C to 2 Mo; H to 1 Mo; N to 2 Mo"}}, "at_the_top": {"bonds_to_the_slab_Å": {"C1–Mo(s)": [2.19, 2.34], "H2–Mo(s)": [1.75], "N4–Mo(s)": [2.05, 2.07]}, "own_bonds_Å": {"C1–H3": 1.11, "C1–N4": 1.37}, "bader_charge_e": -1.24, "bader_charges_e": {"C1": 0.04, "H2": -0.21, "H3": 0.05, "N4": -1.13}, "work_function_eV": {"clean": 4.15, "with_it": 4.27}, "d_band_centre_of_the_bonded_atoms_when_clean_eV": -0.3, "largest_move_of_a_slab_atom_Å": 0.18, "wavenumbers_cm-1": "639i 262 296 385 454 485 718 831 1119 1129 1710 2874", "structure_Å": "C1 0.00 0.00 1.23; H2 0.91 1.46 1.47; H3 0.41 -0.27 2.23; N4 -1.36 0.12 1.15; Mo(s) 0.94 1.53 -0.28; Mo(s) 0.91 -1.34 -0.24; Mo(s) -1.99 -1.29 -0.23; Mo(s) -1.95 1.52 -0.21"}}, "run_times": ["a search for a fragment's poses with the learned potential PET-MAD (112 atoms): 150 s on 16 vCPUs (AMD EPYC).", "a search for a step's saddles with the learned potential PET-MAD (112 atoms): 1,394 s on 16 vCPUs (Intel Xeon).", "rev-vdW-DF2 search for a saddle and its ends in our DFT code, with the learned potential PET-MAD choosing the steps (112 atoms): 634 s on 16 vCPUs (AMD EPYC).", "rev-vdW-DF2 relaxation of a slab in our DFT code (108 atoms): 56 s on 16 vCPUs (AMD EPYC).", "rev-vdW-DF2 single point on a slab in our DFT code, with a search for lower electronic states, 3 runs (108 to 112 atoms): 35 to 510 s each on 16 vCPUs (AMD EPYC, Intel Xeon).", "r²SCAN+rVV10 single point on a slab in our DFT code, with a search for lower electronic states, 2 runs (108 to 112 atoms): 170 to 332 s each on 16 vCPUs (AMD EPYC, Intel Xeon).", "optB88-vdW single point on a slab in our DFT code, with a search for lower electronic states, 2 runs (108 to 112 atoms): 219 to 247 s each on 16 vCPUs (Intel Xeon).", "RPBE single point on a slab in our DFT code, with a search for lower electronic states, 2 runs (108 to 112 atoms): 180 to 242 s each on 16 vCPUs (Intel Xeon).", "searches for saddles and their ends with a learned potential, and not DFT (112 atoms): 18 s on one shared H100.", "rev-vdW-DF2 force constants of an adsorbate by finite differences in our DFT code (112 atoms): 406 s on 16 vCPUs (AMD EPYC)."]}